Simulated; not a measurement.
{"material": "amorphous CaHfO₃ on Si", "family": "amorphous insulators on silicon, germanium and other cubic channels", "design": {"channel": "Si", "host": "Hf", "guest": "Ca", "share": 0.5, "nitrogen": 0}, "what": "one periodic stack of amorphous CaHfO₃ and Si(001), with two interfaces", "formula": "Ca23Hf23O85Si88", "method": "A stack is periodic, with two abrupt interfaces on Si(001), and has no native oxide, interlayer, hydrogen or fixed charge. The insulator has just enough extra anions to take the electrons of the faces' cut bonds. The insulator was melted and quenched between the faces by the learned potential PET-MAD, with every mass set to 25 u, under restraints that keep the channel whole, its back bonds free of anions, the anions apart and the film unpolarised. Then r²SCAN relaxed it for up to about eight steps at one k-point, with the channel's inner planes held, and lined up the two sides by the potentials at their atoms. The insulator's edges are medians over 6 cells of the glass alone, which PET-MAD quenched and r²SCAN relaxed. They are from PBE0 with 1/ε∞ of exact exchange, in one snapshot of PET-MAD's zero-point and 300 K vibrations. The channel's edges are HSE06's at r²SCAN's lattice, with the valence edge raised as spin–orbit coupling raises r²SCAN's. The code is our DFT code, but for the channel's lattice and spin–orbit shift and the glass's ε∞, which are VASP's.", "check_against_measurements": {"summary": "This method failed its check, against internal photoemission from one group on 12 channels and photoemission from seven groups on silicon. Between channels, a change in the insulator's conduction edge over the channel's valence edge was 0.68 eV off (root mean square), where 0.5 was allowed and predicting no change gives 0.70. A change of insulator was 0.69 eV off for electrons, against 0.64, and 0.87 for holes, against 0.92. Without silica, both were about twice as far off as predicting no change. Against internal photoemission, the conduction edges of insulators other than silica lay 0.5 eV too low on silicon, on average, and 0.5 eV too high on germanium. Barriers for holes were 0.7 eV too high on average, and Al₂O₃'s and HfO₂'s on silicon 0.9 to 2.3 eV too high. Nine of the alloy channels weren't compared, SiGe among them. The channel's gap, which the barrier for electrons subtracts, is unchecked, as are the density, the permittivity and the bonds.", "properties": {}}, "caveats": ["The potential feels no long-range field, and it sets where the ions near the interface end up, and so the interface's dipole. Melting eight pairs again in r²SCAN moved their mean barriers by up to 0.7 eV, and the standard errors leave that out.", "A stack has a gap if r²SCAN gives it over 0.3 eV at its one k-point. The others are averaged in, and the mean is unsound if they are the majority.", "By our own rule, a cell is partly crystallised if its cations' strongest Bragg peak is over half a perfect crystal's. Glassy ones have 0.15 to 0.4 of it, and some lie between.", "The hybrid's gaps of these glasses can miss those of real films by about 2 eV either way. Silica's is 9.9 eV against a measured 8.9 (Afanas'ev and Stesmans, 2000)."], "against_photoemission": "This very pair wasn't compared. In the check's Al₂Hf₂O₇ on Si, the insulator's conduction edge over the channel's valence edge is 0.76 eV below one group's measured value, and the barrier for holes is 1.77 eV above one group's measured value. In the check's HfO₂ on Si, the insulator's conduction edge over the channel's valence edge is 0.65 eV below the median of 3 series of measurements (whose values span 0.1 eV), and the barrier for holes is 1.12 eV above the median of 6 series of measurements (whose values span 0.6 eV). In the check's Hf₀.₇Si₀.₃O₂ on Si, the insulator's conduction edge over the channel's valence edge is 0.37 eV below the median of 2 series of measurements (whose values span 0.5 eV), and the barrier for holes is 1.20 eV above the median of 2 series of measurements (whose values span 0.6 eV). In the check's Hf₀.₉Si₀.₁O₂ on Si, the insulator's conduction edge over the channel's valence edge is 0.25 eV below one group's measured value, and the barrier for holes is 0.63 eV above one group's measured value. This design may miss by another amount.", "this_stack": {"electron_barrier_ev": 1.767, "hole_barrier_ev": 3.059, "r2scan_gap_at_one_k_point_ev": 1.249}, "mean_of_all_stacks": {"electron_barrier_ev": 1.688, "hole_barrier_ev": 3.138, "percent_with_a_gap": 100.0}, "partly_crystallised": false, "strongest_bragg_peak_of_the_cations": 0.226, "mean_atom_of_the_channel_faces": {"bonds_to_insulator_anions": 2.0, "bonds_to_insulator_cations": 0.062, "bonds_along_the_face": 0.0, "share_with_under_four_bonds": 0.0}, "largest_force_left_ev_angstrom": 0.363, "quench_ps": 13.8, "structure_from_learned_potential": {"lattice_angstrom": [[10.88, 0.0, 0.0], [0.0, 10.88, 0.0], [0.0, 0.0, 31.432]], "sites_fractional": [["Si", 0.0236, 0.02, 0.4252], ["Si", 0.2253, 0.239, 0.4322], ["Si", 0.0123, 0.5246, 0.432], ["Si", 0.2284, 0.7255, 0.4343], ["Si", 0.521, 0.0161, 0.4422], ["Si", 0.7425, 0.2099, 0.432], ["Si", 0.5173, 0.521, 0.4365], ["Si", 0.7332, 0.7275, 0.4349], ["Si", 0.1197, 0.379, 0.3888], ["Si", 0.3806, 0.1261, 0.3949], ["Si", 0.1336, 0.8716, 0.3882], ["Si", 0.3764, 0.624, 0.3911], ["Si", 0.6279, 0.3705, 0.3947], ["Si", 0.8762, 0.1195, 0.3841], ["Si", 0.6184, 0.8722, 0.3944], ["Si", 0.8737, 0.6294, 0.3886], ["Si", 0.9994, 0.2529, 0.3447], ["Si", 0.2577, 0.003, 0.3474], ["Si", 0.0003, 0.7527, 0.3457], ["Si", 0.2523, 0.4995, 0.3466], ["Si", 0.5005, 0.2512, 0.3487], ["Si", 0.7441, 0.9911, 0.3464], ["Si", 0.4982, 0.7513, 0.3475], ["Si", 0.7495, 0.4965, 0.3478], ["Si", 0.125, 0.125, 0.3029], ["Si", 0.375, 0.375, 0.3029], ["Si", 0.125, 0.625, 0.3029], ["Si", 0.375, 0.875, 0.3029], ["Si", 0.625, 0.125, 0.3029], ["Si", 0.875, 0.375, 0.3029], ["Si", 0.625, 0.625, 0.3029], ["Si", 0.875, 0.875, 0.3029], ["Si", 0.0, 0.0, 0.2596], ["Si", 0.25, 0.25, 0.2596], ["Si", 0.0, 0.5, 0.2596], ["Si", 0.25, 0.75, 0.2596], ["Si", 0.5, 0.0, 0.2596], ["Si", 0.75, 0.25, 0.2596], ["Si", 0.5, 0.5, 0.2596], ["Si", 0.75, 0.75, 0.2596], ["Si", 0.125, 0.375, 0.2163], ["Si", 0.375, 0.125, 0.2163], ["Si", 0.125, 0.875, 0.2163], ["Si", 0.375, 0.625, 0.2163], ["Si", 0.625, 0.375, 0.2163], ["Si", 0.875, 0.125, 0.2163], ["Si", 0.625, 0.875, 0.2163], ["Si", 0.875, 0.625, 0.2163], ["Si", 0.0, 0.25, 0.1731], ["Si", 0.25, 0.0, 0.1731], ["Si", 0.0, 0.75, 0.1731], ["Si", 0.25, 0.5, 0.1731], ["Si", 0.5, 0.25, 0.1731], ["Si", 0.75, 0.0, 0.1731], ["Si", 0.5, 0.75, 0.1731], ["Si", 0.75, 0.5, 0.1731], ["Si", 0.125, 0.125, 0.1298], ["Si", 0.375, 0.375, 0.1298], ["Si", 0.125, 0.625, 0.1298], ["Si", 0.375, 0.875, 0.1298], ["Si", 0.625, 0.125, 0.1298], ["Si", 0.875, 0.375, 0.1298], ["Si", 0.625, 0.625, 0.1298], ["Si", 0.875, 0.875, 0.1298], ["Si", 0.9977, 0.0045, 0.0871], ["Si", 0.2474, 0.2497, 0.0844], ["Si", 0.0064, 0.4952, 0.0846], ["Si", 0.2502, 0.746, 0.0859], ["Si", 0.5051, 0.9966, 0.0858], ["Si", 0.7517, 0.2455, 0.087], ["Si", 0.4953, 0.5079, 0.0864], ["Si", 0.7458, 0.7491, 0.085], ["Si", 0.1234, 0.3673, 0.0358], ["Si", 0.381, 0.1238, 0.0442], ["Si", 0.1252, 0.879, 0.0464], ["Si", 0.3683, 0.6232, 0.0382], ["Si", 0.6322, 0.3848, 0.0486], ["Si", 0.8682, 0.1161, 0.0411], ["Si", 0.6209, 0.8714, 0.0382], ["Si", 0.8785, 0.6239, 0.0445], ["Si", 0.966, 0.2572, 0.9956], ["Si", 0.2641, 0.9826, 0.0028], ["Si", 0.9874, 0.7703, 0.0044], ["Si", 0.2741, 0.4711, 0.9915], ["Si", 0.4993, 0.2744, 0.0076], ["Si", 0.77, 0.9707, 0.9942], ["Si", 0.4677, 0.7722, 0.9945], ["Si", 0.7713, 0.4796, 0.0021], ["O", 0.2295, 0.2543, 0.6263], ["Ca", 0.8283, 0.1981, 0.719], ["Hf", 0.864, 0.5744, 0.7435], ["O", 0.7892, 0.94, 0.8156], ["O", 0.4016, 0.3335, 0.8877], ["O", 0.0958, 0.9966, 0.6368], ["O", 0.6395, 0.6111, 0.4492], ["Hf", 0.1147, 0.0845, 0.9053], ["O", 0.1225, 0.6213, 0.4459], ["O", 0.3534, 0.5863, 0.7491], ["O", 0.7041, 0.6669, 0.6311], ["O", 0.3667, 0.7781, 0.8784], ["O", 0.4875, 0.0126, 0.8397], ["O", 0.1071, 0.9064, 0.7391], ["O", 0.4518, 0.0769, 0.7551], ["O", 0.48, 0.338, 0.7923], ["Hf", 0.2434, 0.4168, 0.8801], ["Hf", 0.3113, 0.9288, 0.8477], ["O", 0.5106, 0.7144, 0.9496], ["Ca", 0.1878, 0.7205, 0.9132], ["O", 0.4594, 0.4824, 0.4816], ["Ca", 0.0071, 0.0247, 0.8033], ["Hf", 0.5719, 0.5671, 0.5954], ["O", 0.6902, 0.373, 0.743], ["O", 0.0104, 0.1805, 0.755], ["O", 0.959, 0.1163, 0.8689], ["O", 0.4499, 0.0733, 0.6242], ["Ca", 0.2458, 0.9771, 0.5018], ["O", 0.7473, 0.2866, 0.8804], ["Ca", 0.4108, 0.2979, 0.5226], ["O", 0.9346, 0.4894, 0.8985], ["O", 0.4983, 0.7066, 0.5655], ["O", 0.2983, 0.0634, 0.6895], ["O", 0.4409, 0.5955, 0.6486], ["Ca", 0.725, 0.8051, 0.6849], ["Ca", 0.8542, 0.6681, 0.9304], ["O", 0.8884, 0.2826, 0.5537], ["O", 0.9464, 0.7134, 0.7142], ["Hf", 0.9924, 0.5633, 0.8421], ["O", 0.9408, 0.4864, 0.6184], ["O", 0.8229, 0.2392, 0.4751], ["O", 0.6717, 0.4107, 0.6355], ["Ca", 0.4933, 0.7316, 0.759], ["O", 0.2472, 0.506, 0.9415], ["O", 0.6038, 0.9048, 0.7334], ["O", 0.2299, 0.3667, 0.8112], ["Ca", 0.3493, 0.6264, 0.5253], ["O", 0.9466, 0.4651, 0.473], ["O", 0.2908, 0.0904, 0.8842], ["Hf", 0.3376, 0.4135, 0.7568], ["O", 0.6955, 0.6417, 0.7293], ["O", 0.3581, 0.8764, 0.9824], ["O", 0.9176, 0.2276, 0.6538], ["O", 0.1389, 0.916, 0.8779], ["Ca", 0.6774, 0.4127, 0.8189], ["O", 0.7959, 0.7775, 0.4778], ["Ca", 0.7402, 0.4509, 0.4981], ["O", 0.4643, 0.9818, 0.4877], ["O", 0.9825, 0.2019, 0.9472], ["Hf", 0.538, 0.7123, 0.886], ["O", 0.0432, 0.5597, 0.7785], ["Hf", 0.8584, 0.6329, 0.5983], ["Hf", 0.7749, 0.7664, 0.8339], ["Ca", 0.7487, 0.0688, 0.8837], ["O", 0.1985, 0.0558, 0.9634], ["O", 0.6413, 0.1088, 0.4502], ["O", 0.6838, 0.1456, 0.7819], ["Hf", 0.3652, 0.7634, 0.6497], ["O", 0.303, 0.1071, 0.5526], ["O", 0.3197, 0.8384, 0.7899], ["Ca", 0.374, 0.1837, 0.9378], ["O", 0.0429, 0.7104, 0.9619], ["O", 0.442, 0.4343, 0.5798], ["O", 0.2232, 0.0576, 0.8028], ["O", 0.8063, 0.9865, 0.5466], ["Ca", 0.1756, 0.6935, 0.7457], ["O", 0.9589, 0.3694, 0.8282], ["Ca", 0.592, 0.5012, 0.6938], ["Hf", 0.4868, 0.0061, 0.6861], ["Hf", 0.0214, 0.866, 0.6827], ["O", 0.6136, 0.2765, 0.5241], ["O", 0.9244, 0.4069, 0.7289], ["O", 0.8744, 0.8597, 0.9859], ["Hf", 0.5629, 0.244, 0.743], ["O", 0.2798, 0.7759, 0.4789], ["O", 0.8675, 0.3698, 0.9874], ["Ca", 0.4968, 0.9166, 0.5725], ["O", 0.7322, 0.5379, 0.561], ["Ca", 0.272, 0.4632, 0.6217], ["O", 0.1858, 0.3648, 0.7253], ["O", 0.2398, 0.2974, 0.4792], ["Ca", 0.0245, 0.2905, 0.4981], ["O", 0.575, 0.5467, 0.8684], ["O", 0.134, 0.2802, 0.8931], ["O", 0.4446, 0.3516, 0.7075], ["Ca", 0.5961, 0.3972, 0.9196], ["O", 0.2117, 0.6328, 0.5804], ["O", 0.8126, 0.5922, 0.8069], ["Hf", 0.8324, 0.3376, 0.6147], ["O", 0.3835, 0.3636, 0.9878], ["O", 0.9739, 0.964, 0.469], ["Ca", 0.1161, 0.2054, 0.6836], ["Ca", 0.3728, 0.1977, 0.829], ["O", 0.9395, 0.7286, 0.8622], ["O", 0.1671, 0.5779, 0.8607], ["Ca", 0.5391, 0.2563, 0.6264], ["Hf", 0.6064, 0.9833, 0.791], ["O", 0.1782, 0.7501, 0.6618], ["Hf", 0.2659, 0.0797, 0.613], ["O", 0.7113, 0.7795, 0.8924], ["O", 0.7136, 0.5324, 0.9589], ["O", 0.8695, 0.9659, 0.685], ["Hf", 0.9273, 0.3067, 0.8895], ["O", 0.5301, 0.8617, 0.6469], ["O", 0.1217, 0.1262, 0.445], ["O", 0.0855, 0.9068, 0.5451], ["O", 0.5912, 0.7828, 0.82], ["O", 0.5585, 0.2298, 0.9632], ["Hf", 0.2767, 0.9774, 0.7484], ["Hf", 0.915, 0.8648, 0.5178], ["Hf", 0.122, 0.7858, 0.5926], ["O", 0.61, 0.1476, 0.6891], ["O", 0.7309, 0.0205, 0.9491], ["O", 0.3005, 0.8721, 0.5999], ["O", 0.3719, 0.8414, 0.7084], ["O", 0.9532, 0.7088, 0.5498], ["Hf", 0.0533, 0.3525, 0.7711], ["Ca", 0.887, 0.0411, 0.6186], ["O", 0.9532, 0.7846, 0.6263], ["Hf", 0.7498, 0.1702, 0.5355], ["O", 0.7208, 0.1766, 0.5985]]}, "structure_after_r2scan": {"lattice_angstrom": [[10.88, 0.0, 0.0], [0.0, 10.88, 0.0], [0.0, 0.0, 31.432]], "sites_fractional": [["Si", 0.0249, 0.0186, 0.4252], ["Si", 0.2253, 0.2391, 0.432], ["Si", 0.0208, 0.5251, 0.4293], ["Si", 0.2309, 0.7304, 0.4331], ["Si", 0.5126, 0.0217, 0.4394], ["Si", 0.728, 0.2245, 0.4346], ["Si", 0.5202, 0.518, 0.4358], ["Si", 0.7316, 0.7313, 0.4322], ["Si", 0.1225, 0.3773, 0.3875], ["Si", 0.3772, 0.1291, 0.3929], ["Si", 0.1342, 0.8747, 0.3867], ["Si", 0.3781, 0.6249, 0.3916], ["Si", 0.625, 0.3735, 0.3923], ["Si", 0.8709, 0.1256, 0.3892], ["Si", 0.6164, 0.8773, 0.3938], ["Si", 0.8742, 0.6291, 0.3882], ["Si", 0.9971, 0.2505, 0.3455], ["Si", 0.257, 0.0042, 0.3459], ["Si", 0.0006, 0.7527, 0.3453], ["Si", 0.2542, 0.5007, 0.3463], ["Si", 0.4998, 0.2518, 0.3472], ["Si", 0.7463, 0.9954, 0.3474], ["Si", 0.4991, 0.7515, 0.3471], ["Si", 0.7502, 0.4977, 0.3468], ["Si", 0.125, 0.125, 0.3029], ["Si", 0.375, 0.375, 0.3029], ["Si", 0.125, 0.625, 0.3029], ["Si", 0.375, 0.875, 0.3029], ["Si", 0.625, 0.125, 0.3029], ["Si", 0.875, 0.375, 0.3029], ["Si", 0.625, 0.625, 0.3029], ["Si", 0.875, 0.875, 0.3029], ["Si", 0.0, 0.0, 0.2596], ["Si", 0.25, 0.25, 0.2596], ["Si", 0.0, 0.5, 0.2596], ["Si", 0.25, 0.75, 0.2596], ["Si", 0.5, 0.0, 0.2596], ["Si", 0.75, 0.25, 0.2596], ["Si", 0.5, 0.5, 0.2596], ["Si", 0.75, 0.75, 0.2596], ["Si", 0.125, 0.375, 0.2163], ["Si", 0.375, 0.125, 0.2163], ["Si", 0.125, 0.875, 0.2163], ["Si", 0.375, 0.625, 0.2163], ["Si", 0.625, 0.375, 0.2163], ["Si", 0.875, 0.125, 0.2163], ["Si", 0.625, 0.875, 0.2163], ["Si", 0.875, 0.625, 0.2163], ["Si", 0.0, 0.25, 0.1731], ["Si", 0.25, 0.0, 0.1731], ["Si", 0.0, 0.75, 0.1731], ["Si", 0.25, 0.5, 0.1731], ["Si", 0.5, 0.25, 0.1731], ["Si", 0.75, 0.0, 0.1731], ["Si", 0.5, 0.75, 0.1731], ["Si", 0.75, 0.5, 0.1731], ["Si", 0.125, 0.125, 0.1298], ["Si", 0.375, 0.375, 0.1298], ["Si", 0.125, 0.625, 0.1298], ["Si", 0.375, 0.875, 0.1298], ["Si", 0.625, 0.125, 0.1298], ["Si", 0.875, 0.375, 0.1298], ["Si", 0.625, 0.625, 0.1298], ["Si", 0.875, 0.875, 0.1298], ["Si", 0.9977, 0.005, 0.0875], ["Si", 0.2472, 0.2505, 0.0846], ["Si", 0.0059, 0.4955, 0.0851], ["Si", 0.2504, 0.7469, 0.0863], ["Si", 0.5047, 0.9968, 0.086], ["Si", 0.7521, 0.2457, 0.0874], ["Si", 0.4956, 0.5079, 0.0868], ["Si", 0.7455, 0.7498, 0.0853], ["Si", 0.1238, 0.3701, 0.0362], ["Si", 0.3822, 0.1258, 0.0444], ["Si", 0.1267, 0.8813, 0.0471], ["Si", 0.3701, 0.6252, 0.0389], ["Si", 0.6334, 0.3857, 0.0494], ["Si", 0.8696, 0.1184, 0.0416], ["Si", 0.6207, 0.8725, 0.0385], ["Si", 0.8795, 0.6253, 0.0452], ["Si", 0.9659, 0.261, 0.9968], ["Si", 0.265, 0.9853, 0.0033], ["Si", 0.9887, 0.7728, 0.0055], ["Si", 0.2759, 0.4748, 0.9935], ["Si", 0.501, 0.2764, 0.0078], ["Si", 0.7708, 0.9735, 0.9959], ["Si", 0.4676, 0.7737, 0.9951], ["Si", 0.7712, 0.4823, 0.0029], ["O", 0.2296, 0.2604, 0.6249], ["Ca", 0.8314, 0.2263, 0.7201], ["Hf", 0.8682, 0.5869, 0.7457], ["O", 0.7892, 0.9533, 0.8176], ["O", 0.4009, 0.3424, 0.889], ["O", 0.104, 0.0011, 0.638], ["O", 0.638, 0.6149, 0.4478], ["Hf", 0.1144, 0.0923, 0.9059], ["O", 0.1252, 0.626, 0.443], ["O", 0.356, 0.6012, 0.7513], ["O", 0.7103, 0.664, 0.6324], ["O", 0.3681, 0.7907, 0.8791], ["O", 0.4877, 0.0248, 0.8403], ["O", 0.1108, 0.9167, 0.7384], ["O", 0.4549, 0.0885, 0.7553], ["O", 0.4813, 0.3486, 0.7932], ["Hf", 0.2439, 0.4274, 0.882], ["Hf", 0.3118, 0.9396, 0.8478], ["O", 0.5095, 0.7183, 0.9497], ["Ca", 0.1928, 0.7329, 0.9157], ["O", 0.4701, 0.4734, 0.4818], ["Ca", 0.0068, 0.0387, 0.803], ["Hf", 0.5789, 0.5667, 0.595], ["O", 0.6911, 0.3844, 0.744], ["O", 0.0127, 0.1969, 0.7566], ["O", 0.9604, 0.1274, 0.8694], ["O", 0.4502, 0.0781, 0.6252], ["Ca", 0.228, 0.9745, 0.5], ["O", 0.7482, 0.2961, 0.8819], ["Ca", 0.4126, 0.2914, 0.5223], ["O", 0.9318, 0.4992, 0.9009], ["O", 0.5109, 0.6991, 0.5624], ["O", 0.3, 0.0798, 0.6903], ["O", 0.4517, 0.6025, 0.6477], ["Ca", 0.7269, 0.8131, 0.6848], ["Ca", 0.8506, 0.6768, 0.9329], ["O", 0.9013, 0.2812, 0.5543], ["O", 0.9568, 0.7203, 0.7159], ["Hf", 0.991, 0.5753, 0.8453], ["O", 0.9553, 0.4922, 0.62], ["O", 0.7845, 0.272, 0.4804], ["O", 0.6854, 0.4055, 0.6378], ["Ca", 0.498, 0.7448, 0.7593], ["O", 0.2491, 0.5126, 0.9438], ["O", 0.6095, 0.9174, 0.735], ["O", 0.2316, 0.3807, 0.8129], ["Ca", 0.3602, 0.6269, 0.5225], ["O", 0.9663, 0.467, 0.4727], ["O", 0.2891, 0.101, 0.8843], ["Hf", 0.3412, 0.4284, 0.7581], ["O", 0.6997, 0.6515, 0.73], ["O", 0.3567, 0.8769, 0.9832], ["O", 0.9307, 0.2366, 0.6557], ["O", 0.1402, 0.925, 0.8779], ["Ca", 0.6779, 0.4201, 0.8197], ["O", 0.7962, 0.7726, 0.4764], ["Ca", 0.7792, 0.5087, 0.4964], ["O", 0.4481, 0.9843, 0.4835], ["O", 0.9839, 0.2061, 0.9484], ["Hf", 0.538, 0.7205, 0.8857], ["O", 0.0449, 0.572, 0.7817], ["Hf", 0.8643, 0.6322, 0.5998], ["Hf", 0.7754, 0.7792, 0.8356], ["Ca", 0.7508, 0.0793, 0.886], ["O", 0.2001, 0.0582, 0.9636], ["O", 0.6276, 0.1191, 0.4497], ["O", 0.685, 0.1609, 0.7824], ["Hf", 0.3832, 0.774, 0.649], ["O", 0.3009, 0.0971, 0.5529], ["O", 0.3214, 0.8494, 0.79], ["Ca", 0.3715, 0.1905, 0.9387], ["O", 0.0432, 0.7156, 0.9624], ["O", 0.456, 0.4267, 0.5805], ["O", 0.224, 0.0689, 0.8025], ["O", 0.8155, 0.994, 0.5439], ["Ca", 0.179, 0.7071, 0.7502], ["O", 0.9605, 0.3808, 0.8304], ["Ca", 0.6029, 0.5083, 0.6926], ["Hf", 0.492, 0.0175, 0.6869], ["Hf", 0.0293, 0.8673, 0.6819], ["O", 0.5737, 0.1769, 0.5427], ["O", 0.9273, 0.4203, 0.7311], ["O", 0.874, 0.8612, 0.9879], ["Hf", 0.5619, 0.2564, 0.7427], ["O", 0.2776, 0.7766, 0.479], ["O", 0.8664, 0.3723, 0.9876], ["Ca", 0.4829, 0.9743, 0.5583], ["O", 0.7421, 0.5207, 0.5644], ["Ca", 0.2856, 0.4655, 0.6226], ["O", 0.1891, 0.3792, 0.7272], ["O", 0.2425, 0.2956, 0.4794], ["Ca", 0.0293, 0.2939, 0.4992], ["O", 0.575, 0.5544, 0.8687], ["O", 0.1349, 0.2914, 0.8953], ["O", 0.4459, 0.3685, 0.7087], ["Ca", 0.5945, 0.4051, 0.9204], ["O", 0.2212, 0.6252, 0.5778], ["O", 0.8135, 0.6052, 0.8088], ["Hf", 0.8475, 0.3432, 0.6145], ["O", 0.3848, 0.3669, 0.9891], ["O", 0.9935, 0.9505, 0.4696], ["Ca", 0.123, 0.2203, 0.6856], ["Ca", 0.3717, 0.2097, 0.8298], ["O", 0.9383, 0.7408, 0.8645], ["O", 0.1653, 0.5892, 0.8641], ["Ca", 0.557, 0.252, 0.6198], ["Hf", 0.6096, 0.9986, 0.7919], ["O", 0.1913, 0.7532, 0.6603], ["Hf", 0.2667, 0.0852, 0.6151], ["O", 0.7101, 0.7883, 0.8938], ["O", 0.7118, 0.5373, 0.9603], ["O", 0.8763, 0.9616, 0.6814], ["Hf", 0.9282, 0.317, 0.8911], ["O", 0.5428, 0.8697, 0.6505], ["O", 0.1202, 0.1279, 0.4454], ["O", 0.0832, 0.8955, 0.547], ["O", 0.5921, 0.7932, 0.8213], ["O", 0.5582, 0.234, 0.9628], ["Hf", 0.2792, 0.9893, 0.7482], ["Hf", 0.917, 0.8602, 0.5176], ["Hf", 0.1401, 0.7789, 0.5942], ["O", 0.6117, 0.1604, 0.6891], ["O", 0.7337, 0.024, 0.9506], ["O", 0.3076, 0.873, 0.5994], ["O", 0.3751, 0.8561, 0.708], ["O", 0.9325, 0.6955, 0.545], ["Hf", 0.058, 0.3677, 0.7736], ["Ca", 0.9044, 0.0507, 0.6187], ["O", 0.9677, 0.7783, 0.6249], ["Hf", 0.7513, 0.1669, 0.5383], ["O", 0.7446, 0.1795, 0.6011]]}, "definitions": "The barrier for holes is the channel's valence edge less the insulator's, and that for electrons is the insulator's conduction edge less the channel's. By our own rule, the glass's valence edge passes over one filled level for every 20 anions, which in oxides usually puts it 0.2 to 0.7 eV under the highest, and with nitrogen can put it further. Its conduction edge passes over up to as many empty levels that are spread over fewer than ten atoms.", "run_times": ["r²SCAN and HSE06 on the channel's crystal in our DFT code (8 atoms): 26 s on 16 vCPUs (Intel Xeon).", "melt, quench and vibrations of the glass with PET-MAD, 6 runs (105 atoms): 2,150 to 2,675 s each on 4 vCPUs (AMD EPYC).", "r²SCAN relaxation of the glass in our DFT code, 6 runs (105 atoms): 153 to 1,442 s each on 16 vCPUs (AMD EPYC, Intel Xeon).", "levels of the glass in our DFT code, once with HSE06 and twice with dielectric-dependent PBE0, 6 runs (105 atoms): 426 to 1,017 s each on 16 vCPUs (AMD EPYC, Intel Xeon).", "melt and quench of the insulator on the channel with PET-MAD, 10 runs (219 atoms): 526 to 1,757 s each on 16 vCPUs (AMD EPYC, Intel Xeon).", "r²SCAN relaxation of the stack in our DFT code, 10 runs (219 atoms): 156 to 546 s each on 16 vCPUs (AMD EPYC, Intel Xeon)."]}